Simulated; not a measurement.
{"formula": "Sr4Al6O12S", "space_group": "I-43m", "property": "surface energy and band edges", "of": {"face": "(2 1 1)", "terminations": ["half a plane of O, with O at 0.72 Å beneath it as cut", "half a plane of O, with 2 Al at 0.57 Å beneath it as cut"]}, "method": {"name": "r²SCAN on a slab", "program": "dft"}, "notes": ["The cut leaves half of one plane on each side, and a face that ends in a whole plane can have very different values.", "The cut breaks 7.6 Sr–O (2.47 to 3.07 Å), 3.8 Al–O (1.75 Å) and 0.9 Sr–S (2.97 Å) bonds per nm², for the two new faces together.", "The slab's two sides differ, so its energy and stress are their means, and any pair of numbers is in the order of the terminations.", "The slab is bare and stoichiometric. A learned potential (PET-OMat) chose its cut.", "The remaining notes are on the crystal's structure and ground state.", "The gap in r²SCAN is typically 20 to 30% too narrow, by our tests."], "caution": "Some of these results are doubtful; see the notes after them.", "structure": {"cell": {"a": 9.273}, "sites": [["Sr", "8c", 0.1848, 0.1848, 0.1848], ["Al", "12d", 0.25, 0.5, 0], ["O", "24g", 0.1521, 0.1521, 0.4474], ["S", "2a", 0, 0, 0]], "relaxed_in": "r²SCAN", "starting_structure": "a calculated one from the Materials Project", "slab": {"atoms": 115, "thickness_A": 18.9, "surface_cell": {"a": 8.03, "b": 13.11, "gamma": 90.0}}}, "values": {"mean_surface_energy_J_per_m2": null, "ionisation_energy_eV": null, "electron_affinity_eV": null}, "ground_state": {"method": "r²SCAN", "program": "dft", "energy_above_hull_meV_per_atom": 9, "magnetic_order": "none"}, "notes_on_the_results": {"notes": ["As cut, the slab has an electric field inside, from a polar cut or from charge that passes between its sides, and it wasn't relaxed. Another termination of this face needn't have one. Such a field tilts a slab's levels, and makes its energy depend on its thickness. So its figures are unreliable, and none is given as a value."], "on_the_method": {"known_error": "None applies, since it gives no value."}}, "run_times": {"this_property": ["The learned potential PET-OMat, first guess at the structure, which DFT may not use (23 atoms): 11 s on 4 vCPUs (AMD EPYC).", "The learned potential PET-OMat, screening and relaxations of candidate slabs, 6 runs: from 83 s (at most 128 atoms, 1 face) to 7.5 min (at most 200 atoms, 1 face) on 16 vCPUs, summing to 19 min.", "r²SCAN single point, 22 runs: from 11 s (23 atoms, 36 k-points) to 9.5 min (138 atoms, 24 k-points, cell with vacuum) on 16 vCPUs (AMD EPYC), summing to 54 min.", "r²SCAN single point, 3 runs (23 atoms): from 18 s to 37 s (both of those: 54 k-points) on 4 vCPUs (AMD EPYC), summing to 79 s.", "r²SCAN relaxation in a fixed cell (69 atoms, 4 k-points, cell with vacuum, 21 steps): 2.5 min on 16 vCPUs (AMD EPYC).", "r²SCAN single point with band energies (23 atoms, 3×3×3 k-mesh, bands at 1 k-point): 12 s on 4 vCPUs (AMD EPYC).", "HSE06 single point with band energies (23 atoms, 3×3×3 k-mesh, bands at 1 k-point): 35 s on 16 vCPUs (AMD EPYC).", "Together these used 20 vCPU-hours.", "These runs were for 8 cuts of its faces together."]}}